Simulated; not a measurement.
{"formula": "Rb2KCd2Cl7", "space_group": "I4/mmm", "property": "refractive index and optical absorption", "method": {"name": "r²SCAN+rVV10 by independent particles, moved to HSE06's gap, without excitons, local fields, phonons or spin–orbit coupling", "program": "dft", "known_error": "In our tests on 54 crystals with direct gaps over 1.2 eV, it missed the refractive index measured below the gap by 3% on average, while Abbe numbers were about a quarter too high, and absorption near the edge was often only half the measured."}, "notes": ["The onsets share the error of HSE06's gap. In our tests on 31 oxides and halides of Zn, Cd, Ga, In, Ge, Sn or Sb, HSE06's gap was nearly always narrower than the measured one, by 0.55 eV on average.", "The remaining notes are on the crystal's structure and ground state.", "The gap of a halide in r²SCAN+rVV10 is typically 25 to 35% too narrow, by our tests."], "structure": {"cell": {"a": 5.167, "c": 26.185}, "sites": [["Rb", "4e", 0, 0, 0.1794], ["K", "2a", 0, 0, 0], ["Cd", "4e", 0, 0, 0.3999], ["Cl", "2b", 0, 0, 0.5], ["Cl", "4e", 0, 0, 0.3023], ["Cl", "8g", 0, 0.5, 0.0936]], "relaxed_in": "r²SCAN+rVV10", "starting_structure": "a calculated one from the Alexandria database"}, "values": {"refractive_index_at_long_wavelengths": 1.69, "electronic_permittivity": 2.87, "refractive_index_at_589_nm": 1.72, "birefringence_at_long_wavelengths": 0.004, "birefringence_at_589_nm": 0.004, "abbe_number": 36, "onset_of_direct_absorption_at_1_per_μm_eV": 4.58, "onset_above_band_gap_eV": 0.66, "onset_of_direct_absorption_at_10_per_μm_eV": 6.06, "direct_absorption_at_589_nm_per_μm": 0, "efficiency_of_an_ideal_solar_cell_0.5_μm_thick_by_direct_absorption_percent": 0.0}, "ground_state": {"method": "r²SCAN+rVV10", "program": "dft", "energy_above_hull_meV_per_atom": 34, "magnetic_order": "none"}, "notes_on_the_results": {"notes": ["Every transition is moved up by 0.77 eV, which makes the least direct gap 4.56 eV, as in HSE06. The band gap in HSE06 is 3.92 eV, and without phonons nothing is absorbed between the two.", "The transition across r²SCAN+rVV10's least direct gap, at Γ, is allowed: its Kane energy 2|p|²/m is 1.81 eV, as a mean over polarisations (2.7 across c and 0.00 along c). That is summed over the 2 transitions within about 0.03 eV of the lowest. Another strong transition lies only 0.12 eV higher, and isn't counted.", "Some polarisation reaches 1 per μm at 4.57 eV, and at 4.67 eV all of them do, a spread of 0.10 eV. By axis, it is first reached at 4.57 eV across c and 4.67 eV along c.", "Up to 12 eV, the mean ε₂, smoothed by 0.1 eV, has a peak of 3.6 at 10.4 eV."]}, "run_times": {"this_property": ["HSE06 single point with band energies (12 atoms, 25 k-points, bands at 4 k-points): 16 s on 16 vCPUs (Intel Xeon).", "r²SCAN+rVV10 single point with independent-particle optics (12 atoms, 64 k-points, 120 bands, k·p interpolation between the k-points): 56 s on 4 vCPUs (Intel Xeon).", "r²SCAN+rVV10 single point with independent-particle optics (12 atoms, 64 k-points, 1 k-point for the optics, 31 empty bands): 41 s on 4 vCPUs (Intel Xeon).", "Together these used 11 vCPU-minutes."]}}